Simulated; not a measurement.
{"formula": "BaCu4VO(PO4)4", "space_group": "P42_12", "property": "a calculation that gave no result", "of": {"calculation": "the dielectric response"}, "method": {"name": "the dielectric response, for the crystal as relaxed in r²SCAN+U (U = 1 eV on V)", "program": "dft"}, "notes": ["Perturbation theory here doesn't take r²SCAN+U with spin. So this calculation moves atoms for the vibrations and the Born charges, and takes the electronic permittivity from HSE06, or failing that from PBEsol. It also repeats the whole in PBEsol, for comparison.", "The remaining notes are on the crystal's structure and ground state.", "r²SCAN+U can choose the wrong magnetic order, or give one to a crystal that really has none."], "caution": "The crystal's structure or ground state is in some doubt; see the notes after the results.", "structure": {"cell": {"a": 9.558, "c": 7.192}, "sites": [["Ba", "2a", 0, 0, 0], ["Cu", "8g", 0.0167, 0.2653, 0.4048], ["V", "2c", 0, 0.5, 0.9782], ["P", "8g", 0.1865, 0.7221, 0.7378], ["O", "2c", 0, 0.5, 0.2048], ["O", "8g", 0.0986, 0.6695, 0.9008], ["O", "8g", 0.1197, 0.8409, 0.2722], ["O", "8g", 0.1329, 0.6532, 0.5525], ["O", "8g", 0.1584, 0.1836, 0.2438]], "relaxed_in": "r²SCAN+U (U = 1 eV on V)", "starting_structure": "a measured one from the Crystallography Open Database"}, "ground_state": {"method": "r²SCAN+U", "program": "dft", "energy_above_hull_meV_per_atom": 0, "magnetic_order": "antiferromagnetic"}, "notes_on_the_results": {"notes": ["It was stopped before it finished.", "The remaining notes are on the crystal's structure and ground state.", "The crystal has moments on Cu, which has no U, and in our tests on such compounds the gap in r²SCAN+U was typically a third of HSE06's."]}, "run_times": {"this_calculation": ["r²SCAN+U finite-difference Γ-point phonons with their ground state, unfinished (108 atoms, 3×3×3 k-mesh, spin-polarised): 11 h on 16 vCPUs (AMD EPYC)."]}}